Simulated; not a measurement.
{"formula": "Sr(AsF6)2", "space_group": "I-42d", "property": "electric field gradients and quadrupole couplings", "method": {"name": "r²SCAN", "program": "dft", "known_error": "In our tests on 74 crystals, 83 quadrupole couplings of various elements lay typically 10% from the measured ones, and within 25% four times in five, though small ones can be far off."}, "notes": ["The gradients are for atoms at rest. Vzz is the tensor's principal value of largest size. A coupling is the size of eQVzz/h, for the isotope's tabulated quadrupole moment Q (Stone, IAEA, INDC(NDS)-0833, 2021). A site's number counts its element's sites in the structure's order.", "The remaining notes are on the crystal's structure and ground state.", "The gap of a halide in r²SCAN is typically 25 to 35% too narrow, by our tests."], "values": {"sites": {"Sr": {"Vzz_1e21_V_per_m2": -1.73, "asymmetry": 0.0, "isotope": "87Sr", "quadrupole_coupling_size_MHz": 12.7, "highest_NQR_line_MHz": 2.12}, "As": {"Vzz_1e21_V_per_m2": 5.97, "asymmetry": 0.09, "Vzz_axis": "at right angles to c (towards a neighbouring F)", "isotope": "75As", "quadrupole_coupling_size_MHz": 44.9, "highest_NQR_line_MHz": 22.5}, "F1": {"Vzz_1e21_V_per_m2": 18.7, "asymmetry": 0.07}, "F2": {"Vzz_1e21_V_per_m2": 21.5, "asymmetry": 0.04}, "F3": {"Vzz_1e21_V_per_m2": 18.6, "asymmetry": 0.04}}}, "structure": {"cell": {"a": 7.994, "c": 16.248}, "sites": [["Sr", "4a", 0, 0, 0], ["As", "8c", 0, 0, 0.2202], ["F", "16e", 0.0506, 0.1398, 0.8601], ["F", "16e", 0.0553, 0.1456, 0.7087], ["F", "16e", 0.0756, 0.2075, 0.2169]], "relaxed_in": "r²SCAN", "starting_structure": "a guess, made by putting other elements into another crystal's structure, and relaxing or resizing it with learned potentials"}, "ground_state": {"method": "r²SCAN", "program": "dft", "energy_above_hull_meV_per_atom": 0, "magnetic_order": "none"}, "notes_on_the_results": {"notes": ["Among the atoms of As, Vzz lies along 4 different directions.", "By Löwdin's projections, As's p orbital along the axis of Vzz holds 0.56 electrons, and the two across it 0.56 each on average. These counts move charge from anions to cations, so they compare only between sites with like neighbours, and to about 0.03 electron. In our tests an imbalance of under 0.2 electron followed the gradient poorly."]}, "run_times": {"this_property": ["r²SCAN single point with electric field gradients (30 atoms, 75 k-points): 32 s on 4 vCPUs (AMD EPYC).", "r²SCAN single point (30 atoms, 75 k-points): 49 s on 4 vCPUs (AMD EPYC).", "Together these used 5.4 vCPU-minutes."]}}